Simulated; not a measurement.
{"formula": "Ba4FeRuO8", "space_group": "Cmmm", "property": "phonon spectrum", "method": {"name": "harmonic phonons by finite displacements in r²SCAN+U", "program": "The DFT code for the forces and phonopy 4.13 for the interpolation, with our own scripts for the force constants and sums", "known_error": "In our tests of r²SCAN on magnetic insulators, mostly with a U, the highest optical frequency at Γ, without any longitudinal shift, was typically 1% from the measured one and at worst 35% (17 crystals), and the entropy, which lacks the spins' part, up to 22% too low (4)."}, "notes": ["The force constants are from frozen waves at 8 distinct wavevectors, on a superlattice that is at least 11 Å across.", "Its magnetic state has less symmetry than its space group, as has any distortion that comes with it, which can split modes, and where it makes two kinds of one named point, the softer is listed.", "The LO–TO splitting is from Born charges and ε∞ found by perturbation theory with PBEsol+U, on the crystal as relaxed in PBEsol+U, with a U of 3.5 eV on Fe and 3.5 eV on Ru, so the longitudinal modes and the highest frequency are less sure than the rest.", "The sums over the modes are given whether or not the crystal survives to each temperature, and leave out anharmonicity, thermal expansion and the spins' part.", "An instability between the calculated wavevectors could be missed, as could a weak one to a uniform strain.", "The Debye temperature is that of a Debye spectrum with the same mean frequency, and can lie far from the usual one, which rests on the sound waves.", "The dispersion's lines are in the reciprocal axes of the conventional cell, and run from Γ up to the wave that doubles the primitive cell. A point with * is interpolated, which is least sure for the lowest branches, and can make a real mode imaginary. At ζ = 0 the longitudinal modes have their shift for that direction. The moments make some equivalent directions unlike. Each line is only one of those, and its indices don't say which.", "Wavevectors q are in the reciprocal axes of the conventional cell. After ≡ comes the shortest equivalent one.", "The remaining notes are on the crystal's structure and ground state.", "r²SCAN+U can choose the wrong magnetic order, or give one to a crystal that really has none."], "caution": "The crystal's structure or ground state is in some doubt; see the notes after the results.", "values": {"has_imaginary_modes": false, "highest_frequency_cm-1": 686, "optical_frequencies_at_gamma_cm-1": [93, 95, 96, 107, 108, 112, 119, 127, 146, 146, 153, 162, 169, 185, 190, 192, 195, 214, 223, 238, 252, 254, 282, 286, 311, 360, 360, 363, 368, 374, 379, 421, 428, 447, 496, 513, 516, 517, 686], "frequencies_at_zone_boundary_cm-1": {"q = (1, 0, 0) ≡ (0, 1, 0)": [49, 49, 80, 81, 94, 101, 107, 108, 113, 118, 127, 138, 143, 146, 163, 178, 185, 190, 192, 195, 214, 231, 237, 247, 248, 286, 289, 310, 361, 362, 366, 369, 383, 399, 414, 432, 496, 515, 516, 553, 561, 686], "q = (0, 0, 1/2)": [69, 70, 75, 78, 88, 96, 99, 107, 108, 115, 128, 132, 166, 170, 182, 184, 204, 210, 211, 215, 227, 248, 258, 261, 274, 314, 315, 338, 349, 356, 359, 359, 396, 419, 425, 448, 452, 466, 490, 534, 664, 666], "q = (1/2, 1/2, 0)": [76, 76, 78, 79, 95, 96, 102, 110, 111, 112, 126, 130, 166, 169, 183, 184, 195, 200, 206, 209, 233, 247, 254, 267, 278, 301, 315, 338, 349, 350, 360, 366, 399, 401, 413, 451, 462, 484, 494, 536, 656, 667], "q = (1, 0, 1/2) ≡ (0, 1, 1/2)": [76, 81, 91, 92, 93, 94, 100, 105, 118, 120, 123, 124, 164, 169, 182, 185, 191, 192, 197, 207, 236, 252, 257, 266, 282, 296, 315, 339, 340, 348, 356, 388, 391, 399, 413, 447, 466, 488, 509, 534, 662, 666], "q = (1/2, 1/2, 1/2)": [80, 81, 91, 91, 92, 95, 97, 102, 113, 113, 144, 150, 151, 152, 181, 186, 186, 197, 199, 215, 258, 259, 275, 275, 281, 305, 306, 329, 343, 359, 366, 379, 393, 409, 427, 427, 466, 477, 527, 532, 636, 648]}, "dispersion_cm-1": {"(ζ, 0, 0)": {"ζ = 0": [0, 0, 0, 93, 96, 97, 107, 108, 112, 119, 127, 146, 150, 153, 162, 169, 185, 192, 195, 211, 223, 238, 252, 254, 276, 286, 311, 328, 360, 363, 368, 374, 378, 406, 421, 429, 447, 496, 515, 516, 600, 686], "ζ = 1/2*": [69, 76, 79, 91, 92, 94, 96, 108, 112, 118, 124, 130, 166, 169, 184, 185, 192, 199, 210, 210, 232, 247, 253, 266, 279, 301, 315, 338, 346, 349, 360, 375, 398, 400, 425, 440, 462, 487, 490, 536, 656, 667], "ζ = 1": [49, 49, 80, 81, 94, 101, 107, 108, 113, 118, 127, 138, 143, 146, 163, 178, 185, 190, 192, 195, 214, 231, 237, 247, 248, 286, 289, 310, 361, 362, 366, 369, 383, 399, 414, 432, 496, 515, 516, 553, 561, 686]}, "(0, ζ, 0)": {"ζ = 0": [0, 0, 0, 93, 95, 96, 107, 108, 112, 119, 127, 146, 146, 153, 162, 185, 190, 192, 195, 199, 214, 223, 239, 252, 254, 282, 286, 311, 360, 363, 366, 368, 379, 414, 422, 428, 496, 513, 516, 517, 579, 686], "ζ = 1/2*": [31, 31, 64, 89, 90, 99, 100, 110, 116, 117, 125, 144, 145, 147, 175, 176, 185, 190, 191, 195, 220, 224, 238, 249, 251, 286, 286, 310, 361, 362, 366, 369, 390, 396, 412, 437, 496, 515, 516, 531, 574, 686], "ζ = 1": [49, 49, 80, 81, 94, 101, 107, 108, 113, 118, 127, 138, 143, 146, 163, 178, 185, 190, 192, 195, 214, 231, 237, 247, 248, 286, 289, 310, 361, 362, 366, 369, 383, 399, 414, 432, 496, 515, 516, 553, 561, 686]}, "(0, 0, ζ)": {"ζ = 0": [0, 0, 0, 93, 95, 96, 107, 108, 118, 119, 127, 146, 150, 153, 162, 169, 189, 190, 192, 214, 219, 238, 252, 254, 277, 282, 311, 333, 360, 360, 368, 374, 379, 408, 421, 428, 447, 496, 513, 517, 604, 686], "ζ = 1/4*": [39, 40, 75, 88, 90, 101, 101, 102, 108, 118, 128, 136, 155, 165, 178, 180, 194, 195, 211, 222, 225, 235, 243, 261, 280, 291, 325, 328, 355, 356, 365, 368, 386, 418, 420, 440, 447, 480, 500, 527, 630, 682], "ζ = 1/2": [69, 70, 75, 78, 88, 96, 99, 107, 108, 115, 128, 132, 166, 170, 182, 184, 204, 210, 211, 215, 227, 248, 258, 261, 274, 314, 315, 338, 349, 356, 359, 359, 396, 419, 425, 448, 452, 466, 490, 534, 664, 666]}}, "density_of_states": {"bin_width_cm-1": 40, "percent_of_modes": [0, 4, 18, 8, 12, 8, 8, 6, 7, 8, 6, 3, 4, 3, 0, 1, 3, 1]}, "mean_frequency_cm-1": 269, "mean_frequency_by_element_cm-1": {"Ba": 110, "Fe": 221, "Ru": 260, "O": 355}, "debye_temperature_of_the_mean_frequency_K": 515, "widest_gap_cm-1": 0, "zero_point_energy_meV_per_atom": 49.9, "vibrational_free_energy_meV_per_atom": {"50 K": 50, "100 K": 47, "200 K": 34, "298 K": 12, "600 K": -94, "1000 K": -293}, "vibrational_entropy_J_per_K_mol_atoms": {"50 K": 2.1, "100 K": 7.4, "200 K": 17.5, "298 K": 25.3, "600 K": 41.2, "1000 K": 53.6}, "isochoric_heat_capacity_J_per_K_mol_atoms": {"50 K": 4.6, "100 K": 10.9, "200 K": 18.1, "298 K": 21.2, "600 K": 23.9, "1000 K": 24.5}, "isochoric_specific_heat_at_298_K_J_per_g_K": 0.355, "mean_on_site_force_constant_N_per_m": {"Ba": 113, "Fe": 187, "Ru": 513, "O": 137}, "rms_displacement_along_one_axis_at_298_K_Å": {"Ba": 0.079, "Fe": 0.073, "Ru": 0.059, "O": 0.088}, "rms_displacement_along_one_axis_at_0_K_Å": {"Ba": 0.035, "Fe": 0.041, "Ru": 0.03, "O": 0.06}, "rms_displacement_by_axis_at_298_K_Å": {"Ba": {"a": 0.081, "b": 0.073, "c": 0.082}, "Fe": {"a": 0.075, "b": 0.069, "c": 0.075}, "Ru": {"a": 0.057, "b": 0.062, "c": 0.057}, "O": {"a": 0.089, "b": 0.086, "c": 0.089}}}, "structure": {"cell": {"a": 5.717, "b": 13.232, "c": 5.722}, "sites": [["Ba", "4i", 0, 0.3552, 0], ["Ba", "4j", 0, 0.1434, 0.5], ["Fe", "2a", 0, 0, 0], ["Ru", "2c", 0.5, 0, 0.5], ["O", "4i", 0, 0.1508, 0], ["O", "4j", 0, 0.3494, 0.5], ["O", "8o", 0.2566, 0, 0.258]], "relaxed_in": "r²SCAN+U (U = 2.5 eV on Fe)", "starting_structure": "a guess, made by putting other elements into another crystal's structure, and relaxing or resizing it with learned potentials"}, "ground_state": {"method": "r²SCAN+U", "program": "dft", "energy_above_hull_meV_per_atom": 0, "magnetic_order": "antiferromagnetic"}, "notes_on_the_results": {"notes": ["The optical frequencies at Γ are without the shift of the longitudinal modes, which takes none above the highest.", "The zone's boundary is listed only where a wave doubles the cell. The softest mode there has 62% of its kinetic energy on Ba, 16% on O and 14% on Ru, and moves the atoms mostly along c.", "The spectrum has no gap wider than 6 cm⁻¹.", "The forces are those of its calculated antiferromagnetic order at 0 K.", "The remaining notes are on the crystal's structure and ground state.", "In its magnetic order, a distortion shifts atoms by up to 0.03 Å, which is averaged out in the structure that is given.", "The crystal has moments on Ru, which has no U, and in our tests on such compounds the gap in r²SCAN+U was typically a third of HSE06's.", "The ground state leaves out spin–orbit coupling, which is strong on Ru, and can change or remove the moments, and with them the order and any gap."]}, "run_times": {"this_property": ["r²SCAN+U single point, 215 runs (spin-polarised): from 29 s (28 atoms, 64 k-points) to 2.1 min (56 atoms, 32 k-points) on 16 vCPUs (AMD EPYC), summing to 4.8 h.", "PBEsol+U single point (28 atoms, 24 k-points, spin-polarised): 38 s on 4 vCPUs (AMD EPYC).", "PBEsol+U single point, 2 runs (28 atoms, 96 k-points, spin-polarised): 25 to 31 s each on 16 vCPUs (AMD EPYC).", "PBEsol+U relaxation (28 atoms, 50 k-points, spin-polarised, 6 steps): 29 s on 16 vCPUs (AMD EPYC).", "PBEsol+U single point with band energies, 2 runs (28 atoms, 96 k-points, spin-polarised): 46 s (bands at 45 k-points) and 87 s (bands at 121 k-points) on 16 vCPUs (AMD EPYC).", "PBEsol+U DFPT permittivity and Born charges with their ground state (28 atoms, 60 k-points, further k-points of its own for the field's response, spin-polarised): 2.4 min on 16 vCPUs (AMD EPYC).", "phonopy, phonon spectrum and thermal properties from given force constants (14 atoms): 9 s on 4 vCPUs (Intel Xeon).", "phonopy, phonon density of states from given force constants (14 atoms): 4 s on 4 vCPUs (Intel Xeon).", "phonopy, phonon dispersion from given force constants (14 atoms): 1 s on 4 vCPUs (Intel Xeon).", "Together these used 78 vCPU-hours."]}}